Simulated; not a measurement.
{"formula": "NaBrO3", "space_group": "P2_13", "property": "the elastic constants, and the bulk, shear and Young's moduli", "method": {"name": "small strains, starting from the crystal as relaxed in revPBE", "program": "our DFT code", "run_in": "revPBE", "as_run": ["Our DFT code strained the relaxed crystal, in revPBE."], "in_general": "The cell is strained slightly along each independent direction, its atoms are relaxed, and the elastic constants are read from the stresses, in the ground state's own method and magnetic order. The moduli are Hill's means for a dense polycrystal at 0 K. They say how a perfect crystal gives at first, and nothing of when it yields or breaks. Our DFT code, VASP or ABINIT gives the forces and stresses, and our own scripts fit the constants to them. Outside our DFT code they also relax the atoms, and they correct VASP's stress for its cutoff."}, "notes": ["Our DFT code strained the relaxed crystal, in revPBE."], "values": {"bulk_modulus_in_GPa": 17, "shear_modulus_in_GPa": 11, "Young's_modulus_in_GPa": 27}, "structure": {"cell": {"a": 7.031}, "sites": [["Na", "4a", 0.0755, 0.0755, 0.0755], ["Br", "4a", 0.4114, 0.4114, 0.4114], ["O", "12b", 0.0058, 0.2059, 0.4014]], "relaxed_in": "revPBE", "starting_structure": "a measured one from the Crystallography Open Database"}, "notes_on_the_results": {"notes": ["Elastic constants in GPa (atoms relaxed under strains of about 1%): C₁₁ = 31.1, C₁₂ = 10.0, C₄₄ = 11.4.", "A polycrystal, by Hill's mean: bulk modulus 17.1 GPa, shear modulus 11.0 GPa, Young's modulus 27.3 GPa, Poisson's ratio 0.23."]}, "run_times": {"this_calculation": ["Our DFT code, revPBE relaxation in a fixed cell for the elastic constants, 2 runs (20 atoms, 54 k-points): 25 s (7 steps) and 61 s (8 steps) on 16 vCPUs (AMD EPYC).", "Our DFT code, revPBE relaxation in a fixed cell for the elastic constants (20 atoms, 54 k-points, 4 steps): 15 s on 4 vCPUs (AMD EPYC).", "Together these used 24 vCPU-minutes."]}}